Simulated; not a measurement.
{"formula": "Rb2AgNbSe4", "space_group": "Fddd", "property": "orbital make-up of the electronic states", "method": {"name": "r²SCAN+rVV10, with Löwdin's projections of the states", "program": "our DFT code", "known_error": "In our tests on 61 crystals, our DFT code and VASP agreed within 0.05 eV on a centre and 1 point on a share nine times in ten, but another choice of orbitals often changes a share by 10 to 60% of itself, and typically moves a centre by 0.1 eV, or by 0.3 for an early metal's d and 0.7 for a metal's p."}, "notes": ["Our DFT code projects the states on free atoms' orbitals, made orthogonal by Löwdin's method, and our own script averages over energy, so counts and shares are approximate.", "A shell's centre is the mean energy of the middle 80% of its filled states, over all its element's atoms, and its marks are the means around their 10% and 90% points. Its count includes its share of the bonds, so a formally empty shell has one too.", "Energies are from the valence-band top, and states are counted down to −12 eV, or −17 for Rb 4p, Nb 4d and Se 4p. A shell may have gaps between its marks, so its centre is a mean and needn't be a level. Weight in a distant band can pull a mark far out, and the centre too.", "The shares of the highest filled and the lowest empty state are means over any states that are degenerate with them. Those within 0.3 eV can differ, since a flatter band nearby can outweigh that state.", "The rest of the states lies in shells that aren't named, such as most elements' outer s, or in no orbital, as between the atoms. Most metals' empty p shells aren't projected on, so their neighbours' counts and shares take in part of that weight.", "These states are calculated without spin–orbit coupling, which would split Rb 4p and Se 4p.", "The remaining notes are on the crystal's structure and ground state.", "r²SCAN+rVV10 puts Cu's and Ag's filled d levels too high, so such a compound's gap is typically 0.6 to 1.1 eV too narrow, and can close."], "values": {"filled_shells": {"Rb 4p": {"electrons_per_atom": 6.0, "centre_eV": -10.57, "lower_mark_eV": -10.7, "upper_mark_eV": -10.5}, "Ag 4d": {"electrons_per_atom": 9.7, "centre_eV": -3.64, "lower_mark_eV": -4.3, "upper_mark_eV": -1.5}, "Nb 4d": {"electrons_per_atom": 4.0, "centre_eV": null, "lower_mark_eV": null, "upper_mark_eV": -1.6}, "Se 4p": {"electrons_per_atom": 4.7, "centre_eV": -1.87, "lower_mark_eV": -3.7, "upper_mark_eV": -0.4}}, "shares_within_0.3_eV_of_the_valence_band_top_percent": {"Se 4p": 85, "Ag 4d": 12, "Nb 4d": 1, "the rest": 2}, "shares_within_0.3_eV_of_the_conduction_band_bottom_percent": {"Nb 4d": 59, "Se 4p": 30, "Ag 4d": 2, "the rest": 10}, "shares_of_the_highest_filled_state_percent": {"Se 4p": 86, "Ag 4d": 12, "the rest": 2}, "shares_of_the_lowest_empty_state_percent": {"Nb 4d": 63, "Se 4p": 23, "the rest": 14}}, "structure": {"origin_choice": 2, "cell": {"a": 6.072, "b": 13.82, "c": 24.089}, "sites": [["Rb", "16g", 0.125, 0.125, 0.4435], ["Ag", "8a", 0.125, 0.125, 0.125], ["Nb", "8b", 0.125, 0.125, 0.625], ["Se", "32h", 0.0959, 0.2712, 0.9338]], "relaxed_in": "r²SCAN+rVV10", "starting_structure": "a measured one from the Crystallography Open Database"}, "ground_state": {"method": "r²SCAN+rVV10", "program": "our DFT code", "energy_above_hull_meV_per_atom": 0, "magnetic_order": "none"}, "notes_on_the_results": {"notes": ["Part of Nb 4d lies far down, among the s bands, which pull its lower mark down to −7.4 eV, and can pull its centre too, which comes out at −2.47 eV, so neither is given as a value.", "The highest energy at which Rb 4p holds most of the states is −10.46 eV, and the next band begins 5.75 eV above that."]}, "run_times": {"this_property": ["Our DFT code, r²SCAN+rVV10 single point with density of states (16 atoms, 5×5×5 k-mesh, 10×10×10 k-mesh for the density of states): 86 s on 16 vCPUs (AMD EPYC)."]}}